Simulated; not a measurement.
{"series": "Core levels after a step on several surfaces: MoF₆ binds at X–H and loses F as HF", "what_changes": "the surface", "about": "These values are gathered from the members' own records, and the series may have further members that aren't given here. A pair of members is compared in the methods that have both. The methods disagree on it if two put it in opposite orders, each by more than any stated margin, and it's otherwise too close to tell if one is within that margin. Signs are counted likewise. A percentage is null where the mean size is within the margin. Agreement between methods doesn't show that they're right.", "quantities": [{"quantity": "Mo 3d5/2 binding energy from the clean face's vacuum level, in eV", "methods_and_checks": ["Plane-wave PAW DFT in VASP 6.6.1, as the difference of total energies with and without a core hole, corrected on a surface for the hole's periodic images. Each functional takes the same structure, which r²SCAN+rVV10 in our DFT code relaxed, mostly from a learned potential's proposal. Each element's binding energies are tied to one measured line, so the functionals' agreement on their size shows little, and it's their changes between members that test them. The runs have a frozen core, and on our test molecules r²SCAN's 2p shifts of Al, Si, P and S were on average 6 to 7% larger than all-electron PySCF's, by up to 0.6 eV, and some metals' were off by as large a share or more. A small shift whose initial- and final-state parts nearly cancel can be off by a larger one. A member with unlike atoms of an element gives the sort that its note names. Unless the quantity names an element, that atom can be of another element from one member to the next, as the one that binds comes first. Outside metals each face has its own zero, its vacuum level, so a change of binding energy between faces includes that of their potentials, and spectra wouldn't show it as it stands. Members can differ in their site and coverage, and their own records have the known errors."], "members": [{"member": "hydroxylated monoclinic HfO₂(-111), with 2.3 terminal OH and 2.3 bridging OH per nm²", "note": "3d5/2 of Mo in F5Mo, bonded to 5 F, and to 2 O of the surface; its own record has a doubt; its sort is unchecked against measurements. Its energy was slow to settle, probably as electrons drifted into a level that the hole pulls down, so every functional's value may include some or all of that transfer.", "r²SCAN": 239.06, "HSE06": 240.07, "PBEsol": 238.48}, {"member": "β-Si₃N₄(0001) with 6.0 NH₂ and 6.0 NH per nm²", "note": "3d5/2 of Mo in F5Mo, bonded to 5 F, and to N of the surface; its own record has a doubt; its sort is unchecked against measurements. Its energy was slow to settle, probably as electrons drifted into a level that the hole pulls down, so every functional's value may include some or all of that transfer. Its values, but for PBEsol's, are from a second start, which stops sooner, with less transfer of electrons, and where a transfer is real the first may be the better.", "r²SCAN": 236.44, "HSE06": 237.33, "PBEsol": 235.85}], "agreement": {"margin": 0.1, "all methods": {"on_each_member's_sign": {"agree": 2, "disagree": 0}, "on_each_pair's_order": {"agree": 1, "disagree": 0}}, "HSE06 against r²SCAN": {"on_each_member's_sign": {"agree": 2, "disagree": 0}, "on_each_pair's_order": {"agree": 1, "disagree": 0}, "mean_difference": 0.95, "mean_absolute_difference_as_percent_of_the_mean_size": 0.4, "mean_absolute_difference_in_changes_between_members_as_percent_of_their_mean_size": 4.6}, "PBEsol against r²SCAN": {"on_each_member's_sign": {"agree": 2, "disagree": 0}, "on_each_pair's_order": {"agree": 1, "disagree": 0}, "mean_difference": -0.585, "mean_absolute_difference_as_percent_of_the_mean_size": 0.2, "mean_absolute_difference_in_changes_between_members_as_percent_of_their_mean_size": 0.4}}}, {"quantity": "F 1s binding energy from the clean face's vacuum level, in eV", "methods_and_checks": ["Plane-wave PAW DFT in VASP 6.6.1, as the difference of total energies with and without a core hole, corrected on a surface for the hole's periodic images. Each functional takes the same structure, which r²SCAN+rVV10 in our DFT code relaxed, mostly from a learned potential's proposal. Each element's binding energies are tied to one measured line, so the functionals' agreement on their size shows little, and it's their changes between members that test them. The runs have a frozen core, and on our test molecules r²SCAN's 2p shifts of Al, Si, P and S were on average 6 to 7% larger than all-electron PySCF's, by up to 0.6 eV, and some metals' were off by as large a share or more. A small shift whose initial- and final-state parts nearly cancel can be off by a larger one. A member with unlike atoms of an element gives the sort that its note names. Unless the quantity names an element, that atom can be of another element from one member to the next, as the one that binds comes first. Outside metals each face has its own zero, its vacuum level, so a change of binding energy between faces includes that of their potentials, and spectra wouldn't show it as it stands. Members can differ in their site and coverage, and their own records have the known errors."], "members": [{"member": "hydroxylated monoclinic HfO₂(-111), with 2.3 terminal OH and 2.3 bridging OH per nm²", "note": "1s of F in F5Mo, bonded to Mo, and to Hf of the surface; its own record has a doubt; its sort is unchecked against measurements", "r²SCAN": 689.95, "HSE06": 689.93, "PBEsol": 689.91}, {"member": "hydroxylated α-Al₂O₃(0001), with 15.3 bridging OH per nm²", "note": "1s of F in F5Mo, bonded to Mo; the mean of 1 at 688.70 and 4 at 689.87 in r²SCAN; its own record has a doubt; its sort is unchecked against measurements. At least one line's energy was slow to settle, probably as electrons drifted into a level that the hole pulls down, so every functional's value may include some or all of that transfer. At least one line's values, but for PBEsol's, are from a second start, which stops sooner, with less transfer of electrons, and where a transfer is real the first may be the better.", "r²SCAN": 689.64, "HSE06": 689.68, "PBEsol": 689.58}, {"member": "β-Si₃N₄(0001) with 6.0 NH₂ and 6.0 NH per nm²", "note": "1s of F in F5Mo, bonded to Mo; the mean of 1 at 686.77 and 4 at 687.89 in r²SCAN; its own record has a doubt; its sort is unchecked against measurements. At least one line's energy was slow to settle, probably as electrons drifted into a level that the hole pulls down, so every functional's value may include some or all of that transfer.", "r²SCAN": 687.66, "HSE06": 687.62, "PBEsol": 687.69}], "agreement": {"margin": 0.1, "all methods": {"on_each_member's_sign": {"agree": 3, "disagree": 0}, "on_each_pair's_order": {"agree": 3, "disagree": 0}}, "HSE06 against r²SCAN": {"on_each_member's_sign": {"agree": 3, "disagree": 0}, "on_each_pair's_order": {"agree": 3, "disagree": 0}, "mean_difference": -0.00667, "mean_absolute_difference_as_percent_of_the_mean_size": 0.0, "mean_absolute_difference_in_changes_between_members_as_percent_of_their_mean_size": 3.5}, "PBEsol against r²SCAN": {"on_each_member's_sign": {"agree": 3, "disagree": 0}, "on_each_pair's_order": {"agree": 3, "disagree": 0}, "mean_difference": -0.0233, "mean_absolute_difference_as_percent_of_the_mean_size": 0.0, "mean_absolute_difference_in_changes_between_members_as_percent_of_their_mean_size": 3.9}}}, {"quantity": "shift from the substrate's own line, of a surface atom that the species has changed, in eV", "methods_and_checks": ["Plane-wave PAW DFT in VASP 6.6.1, as the difference of total energies with and without a core hole, corrected on a surface for the hole's periodic images. Each functional takes the same structure, which r²SCAN+rVV10 in our DFT code relaxed, mostly from a learned potential's proposal. Each element's binding energies are tied to one measured line, so the functionals' agreement on their size shows little, and it's their changes between members that test them. The runs have a frozen core, and on our test molecules r²SCAN's 2p shifts of Al, Si, P and S were on average 6 to 7% larger than all-electron PySCF's, by up to 0.6 eV, and some metals' were off by as large a share or more. A small shift whose initial- and final-state parts nearly cancel can be off by a larger one. A member with unlike atoms of an element gives the sort that its note names. Unless the quantity names an element, that atom can be of another element from one member to the next, as the one that binds comes first. Outside metals each face has its own zero, its vacuum level, so a change of binding energy between faces includes that of their potentials, and spectra wouldn't show it as it stands. Members can differ in their site and coverage, and their own records have the known errors."], "members": [{"member": "hydroxylated monoclinic HfO₂(-111), with 2.3 terminal OH and 2.3 bridging OH per nm²", "note": "1s of surface O bonded to Mo of the species; its own record has a doubt; its sort is unchecked against measurements. Its energy was slow to settle, probably as electrons drifted into a level that the hole pulls down, so every functional's value may include some or all of that transfer.", "r²SCAN": 1.66, "HSE06": 1.89, "PBEsol": 1.5}, {"member": "hydroxylated α-Al₂O₃(0001), with 15.3 bridging OH per nm²", "note": "1s of surface O bonded to Al, and to Mo of the species; its own record has a doubt; its sort is unchecked against measurements. Its energy was slow to settle, probably as electrons drifted into a level that the hole pulls down, so every functional's value may include some or all of that transfer. Its values, but for PBEsol's, are from a second start, which stops sooner, with less transfer of electrons, and where a transfer is real the first may be the better.", "HSE06": 1.99, "PBEsol": 1.63}, {"member": "β-Si₃N₄(0001) with 6.0 NH₂ and 6.0 NH per nm²", "note": "1s of surface N bonded to Si, and to Mo of the species; its own record has a doubt; its sort is unchecked against measurements. Its energy was slow to settle, probably as electrons drifted into a level that the hole pulls down, so every functional's value may include some or all of that transfer.", "HSE06": 0.38, "PBEsol": 0.11}]}]}